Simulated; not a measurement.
{"formula": "Cs2MnInCl6", "space_group": "R-3m", "property": "orbital make-up of the electronic states", "method": {"name": "r²SCAN+U+rVV10 (U = 1.7 eV on Mn), with Löwdin's projections of the states", "program": "our DFT code", "known_error": "In our tests on eleven compounds of Cr to Ni, VASP's U, which acts on other orbitals than our DFT code's, gave the d states 1 to 9 points more of the valence edge, in one made the lowest empty state another band's, and moved the d states' centre up by up to 0.4 eV and the anion's p down by up to 0.6 in the five where those were compared, while another choice of orbitals often changes a share by 10 to 60% of itself."}, "notes": ["Our DFT code projects the states on free atoms' orbitals, made orthogonal by Löwdin's method, and our own script averages over energy, so counts and shares are approximate.", "A shell's centre is the mean energy of the middle 80% of its filled states, over all its element's atoms, and its marks are the means around their 10% and 90% points. Its count includes its share of the bonds, so a formally empty shell has one too.", "Energies are from the valence-band top, and states are counted down to −12 eV, or −17 for Cs 5p, In 5s, In 5p and Cl 3p. A shell may have gaps between its marks, so its centre is a mean and needn't be a level. Weight in a distant band can pull a mark far out, and the centre too.", "The U lowers the filled states of the shell that it acts on and raises the empty ones, so these figures depend on its size.", "The shares of the highest filled and the lowest empty state are means over any states that are degenerate with them. Those within 0.3 eV can differ, since a flatter band nearby can outweigh that state.", "The rest of the states lies in shells that aren't named, such as most elements' outer s, or in no orbital, as between the atoms. Most metals' empty p shells aren't projected on, so their neighbours' counts and shares take in part of that weight.", "The empty d shell of Cs isn't projected on, so the other atoms' shares take in part of that weight.", "These states are calculated without spin–orbit coupling, which would split Cs 5p and In 5p.", "The remaining notes are on the crystal's structure and ground state.", "In our tests on five chlorides and bromides, the gap in r²SCAN with a U was up to 1.5 eV too narrow.", "r²SCAN+U+rVV10 can choose the wrong magnetic order, or give one to a crystal that really has none."], "caution": "The crystal's structure or ground state is in some doubt; see the notes after the results.", "values": {"filled_shells": {"Cs 5p": {"electrons_per_atom": 6.0, "centre_eV": -8.49, "lower_mark_eV": -8.6, "upper_mark_eV": -8.3}, "Mn 3d": {"electrons_per_atom": 5.2, "centre_eV": -4.48, "lower_mark_eV": -5.7, "upper_mark_eV": -2.5}, "In 5s": {"electrons_per_atom": 1.4, "centre_eV": -4.08, "lower_mark_eV": -10.9, "upper_mark_eV": -0.4}, "In 5p": {"electrons_per_atom": 1.2, "centre_eV": null, "lower_mark_eV": null, "upper_mark_eV": -3.4}, "Cl 3p": {"electrons_per_atom": 5.6, "centre_eV": -3.82, "lower_mark_eV": -5.7, "upper_mark_eV": -2.8}}, "shares_within_0.3_eV_of_the_valence_band_top_percent": {"In 5s": 49, "Cl 3p": 39, "Mn 3d": 5, "the rest": 6}, "shares_within_0.3_eV_of_the_conduction_band_bottom_percent": {"In 5s": 46, "Cl 3p": 26, "Mn 3d": 1, "In 5p": 1, "the rest": 25}, "shares_of_the_highest_filled_state_percent": {"In 5s": 48, "Cl 3p": 42, "Mn 3d": 7, "the rest": 4}, "shares_of_the_lowest_empty_state_percent": {"In 5s": 46, "Cl 3p": 23, "In 5p": 1, "the rest": 29}}, "structure": {"cell": {"a": 7.38, "c": 37.457}, "sites": [["Cs", "6c", 0, 0, 0.1245], ["Cs", "6c", 0, 0, 0.3729], ["Mn", "6c", 0, 0, 0.2483], ["In", "3a", 0, 0, 0], ["In", "3b", 0, 0, 0.5], ["Cl", "18h", 0.1596, 0.8404, 0.7178], ["Cl", "18h", 0.1643, 0.8357, 0.4616]], "relaxed_in": "r²SCAN+U+rVV10 (U = 1.7 eV on Mn)", "starting_structure": "a calculated one from the Alexandria database"}, "ground_state": {"method": "r²SCAN+U+rVV10", "program": "our DFT code", "energy_above_hull_meV_per_atom": 53, "magnetic_order": "antiferromagnetic"}, "notes_on_the_results": {"notes": ["Part of In 5p lies far down, among the s bands, which pull its lower mark down to −16.5 eV, and can pull its centre too, which comes out at −8.98 eV, so neither is given as a value.", "The highest energy at which Cs 5p holds most of the states is −8.34 eV, and the next band begins 0.40 eV above that.", "The remaining notes are on the crystal's structure and ground state.", "The crystal's relaxation began in space group Fm-3m with 10 atoms in the primitive cell, and didn't keep that symmetry.", "Against the structure on which the magnetic orders were first compared, the lowest one's relaxation strains the crystal by up to 3.4% and shifts atoms by up to 0.29 Å.", "The electrons with a U may settle in several states, and this is the lowest that a search found in this cell."]}, "run_times": {"this_property": ["Our DFT code, r²SCAN+U+rVV10 single point with density of states (40 atoms, 5×5×5 k-mesh, 9×9×9 k-mesh for the density of states, spin-polarised): 7.6 min on 16 vCPUs (Intel Xeon)."]}}